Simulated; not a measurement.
{"formula": "NaCu4(AsO4)3", "space_group": "C2/c", "property": "magnetic ground state among collinear orders", "method": {"name": "r²SCAN", "program": "dft", "known_error": "On insulators without a U in our tests, it told rightly whether a magnet has a net moment or is an antiferromagnet in 124 of 135, missed measured ordered moments by 0.4 μB on average, and gave an order to 9 of 22 that really have none. Its competing phases and elements may have used any of our builds. Put on one zero, their energies agreed within 0.13 meV per atom in nine of ten, but about one magnetic run in fifty ended in another state."}, "notes": ["The moments are spins alone, and a site's is that within a sphere whose radius is about 0.4 of its atom's shortest bond.", "A label such as Cu1 counts that element's sites, in the structure's order."], "caution": "Some of these results are doubtful; see the notes after them.", "values": {"magnetic_order": "antiferromagnetic", "kind_of_order_is_decided_in_this_method": true, "net_moment_μB_per_formula_unit": 0.0, "site_moments_μB": {"Cu1": [0.62, -0.62], "Cu2": [0.7, -0.7], "Cu3": [0.69, -0.69], "O1": [0.05, -0.05], "O4": [0.05, -0.05], "O5": [0.05, -0.05], "O6": [0.06, -0.06]}, "list_of_orders": [{"order": "the ground state's order (spins opposed in all of the Cu1–Cu2 pairs at 2.94 Å, none of the Cu3–Cu3 pairs at 3.41 Å, all of the Cu2–Cu3 pairs at 3.42 Å and all of the Cu1–Cu3 pairs at 3.59 Å)", "energy_meV_per_magnetic_atom": -36}, {"order": "spins opposed in all of the Cu1–Cu2 pairs at 2.94 Å, half of the Cu3–Cu3 pairs at 3.41 Å, all of the Cu2–Cu3 pairs at 3.42 Å and all of the Cu1–Cu3 pairs at 3.59 Å", "energy_meV_per_magnetic_atom": -34}, {"order": "spins opposed in all of the Cu1–Cu2 pairs at 2.94 Å, none of the Cu3–Cu3 pairs at 3.41 Å, none of the Cu2–Cu3 pairs at 3.42 Å and all of the Cu1–Cu3 pairs at 3.59 Å", "energy_meV_per_magnetic_atom": -33}, {"order": "parallel spins", "energy_meV_per_magnetic_atom": 0}]}, "structure": {"cell": {"a": 12.055, "b": 12.374, "c": 7.382, "beta": 118.58}, "sites": [["Na", "4e", 0, 0.0065, 0.25], ["Cu", "4e", 0, 0.4944, 0.25], ["Cu", "4e", 0, 0.7342, 0.25], ["Cu", "8f", 0.2201, 0.1563, 0.6405], ["As", "4e", 0, 0.2745, 0.25], ["As", "8f", 0.2264, 0.1183, 0.1189], ["O", "8f", 0.0434, 0.199, 0.4618], ["O", "8f", 0.1035, 0.3761, 0.2594], ["O", "8f", 0.1181, 0.3892, 0.8284], ["O", "8f", 0.1422, 0.1664, 0.8754], ["O", "8f", 0.1661, 0.0046, 0.6173], ["O", "8f", 0.2231, 0.1938, 0.3063]], "relaxed_in": "r²SCAN", "starting_structure": "a measured one from the Crystallography Open Database"}, "ground_state": {"method": "r²SCAN", "program": "dft", "energy_above_hull_meV_per_atom": 0}, "notes_on_the_results": {"notes": ["By their coarse meshes of k-points, the list's energies can be several meV off.", "Spins are opposed in all of the Cu1–Cu2 pairs at 2.97 Å and in all of the Cu2–Cu3 pairs at 3.40 Å.", "This is the lowest state found from 59 collinear starts. The list's distances and energies, per Cu, are from rougher runs with fewer k-points, on the structure relaxed from parallel spins. With the two compared states relaxed and with the full k-points, this state lies 40 meV per Cu below parallel spins. The list leaves out further states, from −33 up.", "Without a U, the gap in r²SCAN of a compound with moments on an open d shell can be several times too narrow."]}}